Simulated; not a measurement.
{"formula": "Cs4Bi2MnCl12", "space_group": "R-3m", "property": "refractive index and optical absorption", "method": {"name": "r²SCAN+U+rVV10 by independent particles, moved to HSE06's gap, without excitons, local fields, phonons or spin–orbit coupling", "program": "dft", "known_error": "We have no test on magnets, and in our tests on 54 other crystals with direct gaps over 1.2 eV, it missed the refractive index measured below the gap by 3% on average."}, "notes": ["In a magnet one shift for all transitions is crude, and those within an ion's own shell, which colour many such crystals, are missing. If p, d or f levels of Bi form a band edge, spin–orbit coupling mixes them, which can brighten a weak or forbidden transition, though not one that parity forbids, and can shrink the spread between polarisations.", "Spin–orbit coupling, which is left out, narrows the band gap by an estimated 0.75 eV, and may move the onsets by as much. A solar cell's efficiency could be far from this one.", "The onsets share the error of HSE06's gap. In our tests on 44 magnetic insulators of 3d metals, HSE06 missed the measured gap, mostly an edge of absorption, by 0.7 eV on average, and was usually too wide.", "The remaining notes are on the crystal's structure and ground state.", "In our tests on five chlorides and bromides, the gap in r²SCAN with a U was up to 1.5 eV too narrow.", "With spin–orbit coupling a gap in r²SCAN+U+rVV10 is usually too narrow, so it needn't be nearer the real one than the gap without.", "r²SCAN+U+rVV10 can choose the wrong magnetic order, or give one to a crystal that really has none."], "caution": "Some of these results are doubtful; see the notes after them.", "values": {"refractive_index_at_long_wavelengths": 1.87, "electronic_permittivity": 3.5, "refractive_index_at_589_nm": 1.92, "refractive_index_at_589_nm_by_polarisation": {"across c": 1.93, "along c": 1.92}, "birefringence_at_long_wavelengths": 0.005, "birefringence_at_589_nm": 0.005, "abbe_number": 22, "onset_of_direct_absorption_at_1_per_μm_eV": 4.26, "onset_above_band_gap_eV": 0.36, "onset_of_direct_absorption_at_10_per_μm_eV": 4.66, "direct_absorption_at_589_nm_per_μm": 0, "efficiency_of_an_ideal_solar_cell_0.5_μm_thick_by_direct_absorption_percent": 0.0}, "structure": {"cell": {"a": 7.474, "c": 36.689}, "sites": [["Cs", "6c", 0, 0, 0.1257], ["Cs", "6c", 0, 0, 0.3763], ["Bi", "6c", 0, 0, 0.2467], ["Mn", "3a", 0, 0, 0], ["Cl", "18h", 0.1586, 0.8414, 0.9605], ["Cl", "18h", 0.1664, 0.8336, 0.208]], "relaxed_in": "r²SCAN+U+rVV10 (U = 1.7 eV on Mn)", "starting_structure": "a calculated one from the Open Quantum Materials Database"}, "ground_state": {"method": "r²SCAN+U+rVV10", "program": "dft", "energy_above_hull_meV_per_atom": 0, "magnetic_order": "antiferromagnetic", "kind_of_order_is_decided_in_this_method": false}, "notes_on_the_results": {"notes": ["Every transition is moved up by 0.55 eV, which makes the least direct gap 3.94 eV, as in HSE06. The band gap in HSE06 is 3.90 eV, and without phonons nothing is absorbed between the two.", "The transition across r²SCAN+U+rVV10's least direct gap is forbidden or nearly so: its Kane energy 2|p|²/m is under 0.01 eV. The first transition at that point whose mean Kane energy is 1 eV or more lies 0.86 eV higher.", "Direct absorption that is under 1 per μm, but can still matter in a thick piece, begins at the least direct gap of 3.94 eV.", "Some polarisation reaches 1 per μm at 4.23 eV, and at 4.36 eV all of them do, a spread of 0.13 eV. By axis, it is first reached at 4.25 eV across c and 4.31 eV along c.", "Up to 11 eV, the mean ε₂, smoothed, has peaks of 3.7 at 5.7 eV, 3.6 at 6.9 eV and 3.7 at 9.2 eV.", "The order of its spins splits polarisations that the given structure makes alike, so the spread of the onsets is unsure, and the birefringence may owe something to that order.", "The remaining notes are on the crystal's structure and ground state.", "The magnetic order is undecided, since the lowest states are too close to rank with confidence. The spins lie 7.5 Å or more apart and hardly couple, so they would be paramagnetic at all but the lowest temperatures.", "The gap depends on the order: in r²SCAN+U+rVV10 and on the same k-points, another state, with a net moment of 5.0 μB per formula unit, has a gap that is 0.14 eV narrower.", "The ground state's band edges weren't searched for again with spin–orbit coupling, so its gap with that may be too wide."]}, "run_times": {"this_property": ["HSE06 single point with band energies (38 atoms, 6 k-points, bands at 4 k-points, spin-polarised): 83 s on 32 vCPUs (AMD EPYC).", "r²SCAN+U+rVV10 single point with independent-particle optics (38 atoms, 64 k-points, 215 empty bands, spin-polarised): 55 min on 32 vCPUs (AMD EPYC).", "r²SCAN+U+rVV10 single point with independent-particle optics (38 atoms, 64 k-points, 1 k-point for the optics, 95 empty bands, spin-polarised): 2.4 min on 16 vCPUs (AMD EPYC).", "Together these used 31 vCPU-hours."]}}